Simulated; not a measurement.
{"formula": "Ag5MgSbO6", "space_group": "P-31c", "property": "electronic permittivity and Born charges", "method": {"name": "HSE06 perturbation theory, with the ions held, on the structure from r²SCAN", "program": "dft", "known_error": "In our tests of HSE06 on 19 crystals without moments, the electronic permittivity was typically 2% from the measured one, and at worst 35% too low."}, "notes": ["The structure's stability wasn't tested in HSE06.", "The values leave out spin–orbit coupling.", "The remaining notes are on the crystal's structure and ground state.", "r²SCAN puts Cu's and Ag's filled d levels too high, so such a compound's gap is typically 0.8 to 1.5 eV too narrow, and can close."], "caution": "Some of these results are doubtful; see the notes after them.", "structure": {"cell": {"a": 5.649, "c": 12.541}, "sites": [["Ag", "4e", 0, 0, 0.1146], ["Ag", "6g", 0.5, 0, 0], ["Mg", "2c", "1/3", "2/3", 0.25], ["Sb", "2d", "2/3", "1/3", 0.25], ["O", "12i", 0.0147, 0.3981, 0.6615]], "relaxed_in": "r²SCAN", "starting_structure": "a guess, made by putting other elements into another crystal's structure, and relaxing or resizing it with learned potentials"}, "values": {"electronic_permittivity": null, "refractive_index": null, "principal_refractive_indices": null, "birefringence": null, "reflectance_below_the_gap": null, "electronic_polarisability_Å3_per_formula_unit": null, "electronic_permittivity_tensor": null, "born_charges_e": null}, "ground_state": {"method": "r²SCAN", "program": "dft", "energy_above_hull_meV_per_atom": 0, "magnetic_order": "none"}, "notes_on_the_results": {"notes": ["The numbers that follow are only as calculated, and are too unsure to count as results. The response to a field didn't converge with the k-points of our usual mesh, and no finer one was run.", "Electronic permittivity ε∞, with the ions held: 5.71 in the plane of a and b and 5.73 along c, with a mean of 5.71. Well below the gap and above the vibrations, the mean gives a refractive index of 2.391, and the birefringence is 0.004, with the higher index for a field along c.", "Born charges in e, as means over directions: Ag1 +1.29 (principal values +0.82, +1.52 and +1.52), Ag2 +1.02 (principal values +0.44, +0.88 and +1.74), Mg +2.35, Sb +5.09 (principal values +4.45, +4.45 and +6.37), O −2.18 (principal values −2.87, −2.03 and −1.63).", "Where the gap without exact exchange is narrow or closed, as it is here, HSE06's electronic permittivity can be far off.", "The remaining notes are on the crystal's structure and ground state.", "The ground state's band edges weren't searched for again with spin–orbit coupling, so its gap with that may be too wide."]}, "run_times": {"this_property": ["HSE06 single point (26 atoms, 32 k-points): 69 s on 16 vCPUs (Intel Xeon).", "HSE06 DFPT permittivity and Born charges with their ground state (26 atoms, 32 k-points): 14 min on 32 vCPUs (Intel Xeon).", "Together these used 7.5 vCPU-hours."]}}